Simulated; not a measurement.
{"formula": "Zn4V2O9", "space_group": "P2_1", "property": "point defect", "of": {"defect": "Al on Zn's site", "site": ["Zn", "2a", 0.285, 0.7031, 0.3885]}, "method": {"name": "HSE06 supercell at one k-point, with the atoms held where r²SCAN left them after a search in PBEsol, and corrected for its size", "program": "VASP 6.6.1, with our DFT code for the band gap and the permittivities, and pydefect 0.10.1 for the correction", "known_error": "Twenty donors' levels were 0.13 eV from measured ones on average, but the eight deeper than 0.1 eV were 0.3 off and the worst 1.2."}, "notes": ["Only the nearest neighbours are listed, so longer bonds may be left out.", "In such a compound of V, HSE06's gap may be too wide as well as too narrow, and the levels' depths err with it.", "The remaining notes are on the crystal's structure and ground state.", "In our tests on thirteen oxides of pentavalent V, the gap in r²SCAN was from 13% narrower than the measured one to 30% wider, and more often wider."], "caution": "Some of these results are doubtful; see the notes after them.", "structure": {"cell": {"a": 9.668, "b": 8.135, "c": 10.326, "beta": 117.27}, "sites": [["Zn", "2a", 0.0635, 0, 0.2366], ["Zn", "2a", 0.0664, 0.3882, 0.2273], ["Zn", "2a", 0.1936, 0.7517, 0.0823], ["Zn", "2a", 0.2518, 0.0068, 0.7402], ["Zn", "2a", 0.2607, 0.3816, 0.7376], ["Zn", "2a", 0.285, 0.7031, 0.3885], ["Zn", "2a", 0.3976, 0.4536, 0.2069], ["Zn", "2a", 0.4403, 0.0301, 0.2824], ["V", "2a", 0.0425, 0.7037, 0.5565], ["V", "2a", 0.144, 0.1748, 0.0035], ["V", "2a", 0.3598, 0.1894, 0.5202], ["V", "2a", 0.4678, 0.6776, 0.9696], ["O", "2a", 0.0115, 0.1824, 0.0794], ["O", "2a", 0.0581, 0.878, 0.6616], ["O", "2a", 0.0796, 0.5307, 0.6683], ["O", "2a", 0.0716, 0.3144, 0.8707], ["O", "2a", 0.131, 0.1964, 0.6013], ["O", "2a", 0.1377, 0.9768, 0.9455], ["O", "2a", 0.1848, 0.718, 0.5096], ["O", "2a", 0.1863, 0.1892, 0.3658], ["O", "2a", 0.2214, 0.5411, 0.2342], ["O", "2a", 0.2591, 0.8911, 0.2555], ["O", "2a", 0.3205, 0.2277, 0.1486], ["O", "2a", 0.3456, 0.195, 0.8852], ["O", "2a", 0.3461, 0.6294, 0.0454], ["O", "2a", 0.3825, 0.3713, 0.6076], ["O", "2a", 0.3972, 0.0253, 0.6404], ["O", "2a", 0.4154, 0.8555, 0.878], ["O", "2a", 0.4482, 0.5263, 0.8454], ["O", "2a", 0.4987, 0.1765, 0.4597]], "relaxed_in": "r²SCAN", "starting_structure": "a measured one from the Crystallography Open Database"}, "values": {"host_band_gap_eV": 3.99, "stable_charges": [1, 0], "further_charges_may_be_stable": true, "transition_levels": [{"charges": "+1/0", "above_valence_band_eV": 2.72, "below_conduction_band_eV": 1.27}]}, "ground_state": {"method": "r²SCAN", "program": "our DFT code", "energy_above_hull_meV_per_atom": 8, "magnetic_order": "none"}, "notes_on_the_results": {"notes": ["Charges from +1 to −1 were calculated, in a supercell of 120 atoms whose images lie 10.4 Å apart. There, at one mean-value k-point, away from Γ, VASP relaxed ten defect structures with PBEsol, and then, with r²SCAN, the best at each charge that the defect held. A relaxation stops, often at its first step in the second functional, once it is predicted to gain under 4 meV more in the first or 8 meV in the second, and that gain is counted. One that runs out of steps may have up to 50 meV left. The size correction (after Kumagai and Oba) uses a static permittivity of 10.6 to 14.1 by axis. Of three sites it is on the one that is lowest at a charge of +1, by 0.01 and 0.15 eV in PBEsol. Its other charges were started only there, and on another site its levels may differ. Of the eight sites that Zn has, only three were calculated.", "VASP then ran HSE06 on two of the defect's structures and on the perfect cell, with the atoms held. Those are the states that were stable in r²SCAN or might become so, and the hybrid hasn't tested any other charge. The valence-band top is the perfect cell's highest level, moved by r²SCAN's step from its k-point to the true top, and the gap of 4.0 eV is HSE06's by our DFT code.", "As the Fermi level rises through the gap, the defect's charge goes from +1 to 0. (+1/0) lies 2.72 eV above the valence-band top and 1.27 eV below the conduction-band bottom. No negative state was found to be stable in the gap (but no starting structure put a second electron into the first one's distortion).", "Counting from the valence-band top, the study from r²SCAN's energies, in the same gap, has (+1/0) at 2.96 eV. That study's energy at a charge of 0 isn't plain r²SCAN's, whose self-interaction tends to spread a carrier. The trapped electron's energy is taken from its orbital, as calculated in the same structure without that carrier.", "At a charge of +1, it has 4 O at 1.75 to 1.81 Å, where Zn had 4 O at 1.90 to 1.99 Å. At a charge of 0, with one unpaired electron and 90% of the atoms' spin on one V, it has 4 O at 1.76 to 1.82 Å, where Zn had 4 O at 1.90 to 1.99 Å.", "At a charge of 0, HSE06 leaves a force of 1.0 eV/Å, net of any in the perfect cell, on an atom, so that state might gain up to some tenths of an eV by relaxing. With self-interaction taken out, the study in r²SCAN traps an electron 1.03 eV from the conduction-band bottom, at a charge of 0. Methods can differ by half an eV or more on such a carrier, even on one structure.", "At a charge of −1 the extra electrons spread widely from each of the search's usual starting structures that settled in PBEsol, whose conduction band lies too low. So four distorted starting structures were relaxed again at a k-point where that band lies 0.06 eV higher. None gave a settled structure with those electrons localised in the gap. A DX centre isn't ruled out."]}, "run_times": {"this_property": ["Our DFT code, r²SCAN single point (60 atoms, 16 k-points): 45 s on 4 vCPUs (Intel Xeon 6975P-C).", "Our DFT code, HSE06 single point with band energies (60 atoms, 20 k-points, bands at 2 k-points): 34 min on 32 vCPUs (AMD EPYC).", "Our DFT code, r²SCAN single point with band energies (60 atoms, 30 k-points, bands at 4 k-points): 80 s on 4 vCPUs (AMD EPYC 9R45).", "Our DFT code, r²SCAN DFPT Γ-point phonons, permittivity and Born charges with their ground state (60 atoms, 24 k-points, further k-points of its own for the field's response): 14 min on 16 vCPUs (AMD EPYC).", "pydefect, finite-size charge corrections, 17 runs: 2 to 5 s each on 4 vCPUs, summing to 50 s.", "Its runs, timed or not, include those on the perfect crystal, and the semilocal search for the defect's structures."]}}